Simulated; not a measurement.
{"material": "amorphous SiO₂/largely crystalline HfO₂ with an oxide layer of 75% Ga and 25% C", "family": "dipole layers between amorphous silica and largely crystalline hafnia", "design": {"dopant": "C", "codopant": "Ga", "share": 75}, "added_cations_1e14_per_cm2": {"C": 1.81, "Ga": 5.44}, "method": "Learned potentials made this structure. NEP89 quenched the two films, and PET-MAD relaxed them, and then, with every mass set to 25 u, melted the middle of the stack at 5000 K, held it at 3200 K for 4.5 ps, cooled it to 1400 K in 9 ps and then to 100 K, and relaxed it. r²SCAN at 500 eV (PAW, Γ point, dipole correction) then relaxed it for up to 12 steps, towards 0.12 eV/Å. Atoms tagged 0 stayed where the potentials put them, and those tagged 2 moved as one body. The undoped stacks' and crystalline oxides' values were calculated beforehand in the DFT code, with the same PAW files. A threshold shift is the vacuum step of a blank, which is the same stack with a layer of HfO₂, less this stack's. In trials with C alone, no chain of bonds joined the silica to the hafnia in 12 of 16 cells. The shift of such a cell is that of two separate faces with the oxide between them, and not of a bonded gate stack. About half of the carbon was free CO₂.", "check_against_measurements": "This method missed its check: for six elements, differences between mean shifts were 0.32 V off, where 0.25 was allowed and predicting no change gives 0.44. That supports a large change's direction, and not its size. The other quantities are unchecked. No measured shift was compared for C. No measured shift was compared for Ga.", "limits": "There is no silicon channel, gate metal or fixed charge, and the layer was put at the interface by hand. The potentials have no explicit long-range electrostatics. PET-MAD's energies favour large dipoles more than r²SCAN's do, so it probably exaggerates differences between layers. The slab's free faces can set its gap. The melt's height is fixed by an assumed volume for each oxide, which the added thickness mostly repeats.", "note": "This is one small glass. Its step scatters from glass to glass by 0.6 to 1.2 V, depending on the layer, so only the mean of many is a prediction. A state's shares are as the DFT code divides it among the atoms, and another division would give other shares.", "zero_of_the_shifts": "The blank only adds HfO₂ to HfO₂, which should shift nothing, yet its vacuum step lies 0.26 ± 0.05 V from that of the stack with no layer, for an unknown cause. So the zero of these shifts is unsure by about that much, and those from the blank were mostly more negative than the measured ones.", "threshold_shift_of_all_cells_V": {"mean": 0.051, "standard_error": 0.082, "cells": 126, "mean_from_the_stack_with_no_layer": 0.314}, "r2SCAN": {"vacuum_step_hafnia_less_silica_eV": -2.254, "slab_gap_eV": 3.169, "highest_filled_state_shares": {"O": 0.96, "Si": 0.01, "Hf": 0.0, "C": 0.03, "Ga": 0.0}, "lowest_empty_state_shares": {"O": 0.4, "Si": 0.0, "Hf": 0.58, "C": 0.0, "Ga": 0.01}, "threshold_shift_V": 0.646, "largest_force_left_eV_per_angstrom": 0.089, "dopants": {"C": {"effective_coordination_number": 2.77, "oxygen_bond_angstrom": 1.275, "share_of_its_oxygens_on_Si": 0.67, "share_of_its_oxygens_on_Hf": 0.17}, "Ga": {"effective_coordination_number": 3.95, "oxygen_bond_angstrom": 1.853, "share_of_its_oxygens_on_Si": 0.47, "share_of_its_oxygens_on_Hf": 0.47}}, "Si_O_Si_bridges": 42, "oxygens_on_one_Si": 12, "O_O_bonds": 0}, "structure_from_the_learned_potentials": {"cell_angstrom": [10.5, 10.5, 29.0], "elements": "O O O Si O Si O Si O O O Si Si O Si O Si O O Si O O O Si Si O O O Si Si O Si O Si O Si O Si O Si O O Si O Si O O O O Si O O O O O O O O O O Si O Si O Si O O O O O Si O Hf Hf O Hf O O O O O O Hf O Hf Hf O Hf O Hf O O O O O Hf Hf Hf O O Hf O Hf O O O O Hf Hf O O O Hf O O O Hf O O Hf O O O Hf O O O O O O Hf O Hf O O O Hf O O Hf O O Hf O C Ga Ga O O Ga O Ga O O O O O O C O O Ga O O Ga", "tags": "111010011010001111101001000000111001010101100100101101010011110010001110222112122122121111221112111212121121212122121122212221212111212212121221111111111111111111111", "positions_angstrom": [[2.805, 5.739, 10.01], [3.969, 1.827, 11.926], [4.361, 0.269, 9.79], [3.048, 6.274, 8.492], [2.788, 0.09, 14.952], [3.704, 4.766, 6.026], [3.866, 1.414, 7.537], [4.328, 0.348, 11.425], [4.353, 8.635, 14.197], [5.513, 8.206, 5.412], [6.766, 7.41, 16.268], [8.765, 9.824, 6.345], [5.03, 0.634, 8.354], [2.208, 0.648, 5.588], [2.987, 9.474, 13.795], [6.28, 7.769, 12.624], [5.628, 7.215, 9.071], [8.186, 9.134, 11.524], [8.134, 1.843, 10.044], [8.962, 6.721, 6.536], [0.244, 7.244, 16.157], [8.94, 5.704, 7.815], [10.147, 10.12, 5.5], [4.095, 5.694, 11.007], [7.987, 1.631, 8.331], [7.657, 6.452, 5.565], [0.04, 3.918, 8.973], [5.44, 9.821, 7.462], [5.764, 9.775, 5.855], [8.961, 4.293, 8.612], [3.248, 9.953, 12.25], [6.613, 8.908, 11.464], [10.273, 1.194, 9.0], [3.611, 1.467, 5.937], [2.461, 5.691, 5.424], [4.892, 7.411, 13.327], [8.666, 0.412, 7.534], [2.34, 4.058, 15.224], [1.766, 6.825, 7.67], [1.125, 0.29, 8.942], [6.324, 6.992, 7.609], [8.283, 4.358, 10.06], [3.942, 3.141, 12.852], [6.371, 1.542, 8.404], [6.106, 6.777, 6.004], [3.379, 3.353, 16.203], [8.414, 3.063, 7.682], [5.112, 5.533, 5.601], [1.939, 1.718, 9.441], [1.471, 6.856, 6.061], [6.268, 8.397, 9.956], [1.858, 8.373, 13.77], [4.819, 0.511, 5.26], [3.933, 6.828, 12.179], [8.879, 8.308, 6.941], [5.45, 5.942, 10.106], [3.632, 4.993, 7.647], [3.628, 3.132, 5.614], [5.168, 3.071, 13.879], [10.335, 2.768, 11.145], [9.208, 8.063, 12.184], [5.799, 10.257, 11.82], [1.202, 9.896, 6.007], [1.726, 8.403, 5.527], [8.693, 3.056, 11.019], [1.096, 9.805, 7.611], [4.09, 7.516, 8.69], [7.354, 10.024, 5.528], [8.334, 3.568, 12.507], [4.167, 4.311, 11.774], [0.495, 2.524, 9.69], [10.402, 6.494, 5.794], [4.164, 9.322, 23.306], [9.42, 9.318, 23.318], [5.31, 0.569, 23.74], [3.201, 9.236, 19.547], [1.811, 3.843, 19.868], [0.384, 2.317, 21.921], [1.776, 0.547, 20.087], [5.636, 5.821, 21.921], [5.306, 4.072, 23.735], [7.061, 9.454, 18.117], [4.16, 5.819, 23.305], [8.166, 2.318, 21.735], [5.863, 0.636, 18.416], [1.501, 0.569, 22.203], [7.123, 4.023, 20.123], [0.503, 7.65, 18.122], [4.27, 7.473, 19.328], [8.326, 5.837, 19.589], [0.387, 9.319, 21.923], [8.161, 5.821, 21.734], [10.207, 2.249, 18.119], [2.399, 1.298, 17.78], [4.739, 2.356, 18.425], [1.496, 7.568, 22.199], [5.969, 3.945, 18.46], [3.166, 2.149, 19.581], [4.352, 4.484, 19.518], [2.87, 0.574, 23.679], [0.561, 0.427, 18.44], [0.063, 7.564, 23.733], [3.02, 5.901, 19.644], [5.306, 7.57, 23.736], [0.136, 5.722, 13.957], [7.094, 0.576, 20.104], [8.124, 0.57, 23.696], [5.921, 7.79, 17.978], [4.161, 2.319, 23.308], [4.354, 0.426, 19.886], [2.909, 5.816, 21.716], [8.772, 6.538, 11.929], [1.497, 4.067, 22.201], [2.915, 9.33, 21.718], [8.353, 5.2, 14.921], [5.641, 9.322, 21.926], [8.593, 2.287, 19.671], [1.658, 5.864, 18.18], [2.866, 4.071, 23.674], [9.418, 2.315, 23.318], [0.381, 5.816, 21.918], [9.594, 4.143, 19.801], [8.121, 7.57, 23.691], [6.752, 4.07, 22.217], [0.063, 4.066, 23.736], [7.265, 2.269, 18.173], [2.914, 2.317, 21.717], [0.327, 10.456, 11.876], [2.867, 7.571, 23.669], [9.619, 0.527, 19.924], [8.432, 9.306, 19.612], [6.747, 5.85, 18.308], [9.415, 5.816, 23.317], [9.563, 7.451, 19.577], [8.12, 4.069, 23.691], [8.17, 9.327, 21.735], [0.462, 4.128, 18.279], [0.067, 0.566, 23.738], [1.776, 7.646, 20.084], [6.756, 0.571, 22.22], [9.812, 9.394, 18.008], [5.64, 2.32, 21.927], [6.751, 7.57, 22.218], [9.528, 5.46, 17.666], [4.011, 6.182, 15.527], [3.545, 0.336, 16.559], [6.836, 5.713, 15.747], [1.325, 9.599, 10.046], [2.536, 3.468, 13.715], [10.021, 5.508, 15.762], [5.258, 1.09, 16.327], [0.401, 7.594, 14.33], [6.039, 4.185, 16.405], [4.468, 9.55, 17.753], [0.125, 8.28, 11.303], [9.415, 8.393, 13.737], [7.054, 7.66, 20.011], [0.897, 4.132, 16.042], [0.567, 9.524, 11.162], [2.891, 5.705, 15.106], [5.018, 6.199, 14.577], [5.064, 2.78, 15.63], [4.213, 6.588, 16.663], [1.826, 9.209, 18.04], [9.012, 5.17, 13.082]]}, "structure_after_r2SCAN": {"cell_angstrom": [10.5, 10.5, 29.0], "elements": "O O O Si O Si O Si O O O Si Si O Si O Si O O Si O O O Si Si O O O Si Si O Si O Si O Si O Si O Si O O Si O Si O O O O Si O O O O O O O O O O Si O Si O Si O O O O O Si O Hf Hf O Hf O O O O O O Hf O Hf Hf O Hf O Hf O O O O O Hf Hf Hf O O Hf O Hf O O O O Hf Hf O O O Hf O O O Hf O O Hf O O O Hf O O O O O O Hf O Hf O O O Hf O O Hf O O Hf O C Ga Ga O O Ga O Ga O O O O O O C O O Ga O O Ga", "tags": "111010011010001111101001000000111001010101100100101101010011110010001110222112122122121111221112111212121121212122121122212221212111212212121221111111111111111111111", "positions_angstrom": [[2.834, 5.683, 10.0], [4.074, 1.488, 11.961], [4.439, 0.135, 9.769], [3.048, 6.274, 8.492], [3.221, -0.171, 14.804], [3.704, 4.766, 6.026], [3.866, 1.414, 7.537], [4.507, 0.074, 11.385], [4.549, 8.228, 14.175], [5.513, 8.206, 5.412], [7.195, 7.072, 15.984], [8.765, 9.824, 6.345], [5.03, 0.634, 8.354], [2.208, 0.648, 5.588], [3.253, 9.142, 13.698], [6.452, 7.511, 12.52], [5.627, 7.156, 9.049], [8.363, 8.91, 11.516], [8.145, 1.778, 10.034], [8.962, 6.721, 6.536], [0.674, 6.8, 16.02], [8.94, 5.704, 7.815], [10.147, 10.12, 5.5], [4.168, 5.453, 10.906], [7.987, 1.631, 8.331], [7.657, 6.452, 5.565], [0.04, 3.918, 8.973], [5.44, 9.821, 7.462], [5.764, 9.775, 5.855], [8.961, 4.293, 8.612], [3.509, 9.54, 12.137], [6.789, 8.707, 11.433], [10.287, 1.163, 9.02], [3.611, 1.467, 5.937], [2.461, 5.691, 5.424], [5.129, 7.044, 13.274], [8.666, 0.412, 7.534], [2.772, 3.712, 15.104], [1.766, 6.825, 7.67], [1.151, 0.284, 8.939], [6.324, 6.992, 7.609], [8.277, 4.299, 10.059], [4.176, 2.906, 12.674], [6.371, 1.542, 8.404], [6.106, 6.777, 6.004], [3.82, 2.957, 16.035], [8.414, 3.063, 7.682], [5.112, 5.533, 5.601], [1.964, 1.727, 9.4], [1.471, 6.856, 6.061], [6.368, 8.268, 9.934], [2.031, 8.17, 13.737], [4.819, 0.511, 5.26], [4.1, 6.424, 12.22], [8.879, 8.308, 6.941], [5.474, 5.819, 9.991], [3.632, 4.993, 7.647], [3.628, 3.132, 5.614], [5.451, 2.915, 13.648], [10.357, 2.738, 11.121], [9.418, 7.855, 12.148], [6.006, 10.075, 11.79], [1.202, 9.896, 6.007], [1.726, 8.403, 5.527], [8.703, 2.984, 10.988], [1.096, 9.805, 7.611], [4.09, 7.516, 8.69], [7.354, 10.024, 5.528], [8.358, 3.439, 12.49], [4.284, 3.964, 11.463], [0.517, 2.513, 9.658], [10.402, 6.494, 5.794], [4.897, 8.819, 23.067], [10.154, 8.814, 23.079], [6.044, 0.066, 23.501], [3.867, 8.77, 19.306], [2.569, 3.362, 19.632], [1.118, 1.814, 21.682], [2.454, 0.02, 19.859], [6.37, 5.318, 21.682], [6.04, 3.568, 23.496], [7.71, 8.991, 17.908], [4.893, 5.315, 23.066], [8.9, 1.814, 21.496], [6.531, 0.191, 18.151], [2.235, 0.066, 21.964], [7.83, 3.557, 19.858], [1.158, 7.185, 17.922], [4.953, 7.051, 19.149], [9.019, 5.348, 19.332], [1.121, 8.815, 21.684], [8.895, 5.317, 21.495], [10.872, 1.766, 17.915], [3.062, 0.822, 17.592], [5.422, 1.926, 18.294], [2.23, 7.064, 21.96], [6.665, 3.485, 18.18], [3.819, 1.62, 19.354], [5.14, 4.199, 19.199], [3.604, 0.07, 23.439], [1.213, -0.054, 18.209], [0.797, 7.06, 23.494], [3.703, 5.445, 19.388], [6.04, 7.066, 23.497], [0.483, 5.404, 13.783], [7.784, 0.113, 19.857], [8.858, 0.066, 23.457], [6.555, 7.349, 17.778], [4.894, 1.815, 23.068], [5.052, -0.075, 19.642], [3.643, 5.312, 21.477], [9.047, 6.319, 11.872], [2.231, 3.564, 21.961], [3.649, 8.826, 21.479], [8.801, 4.815, 14.863], [6.375, 8.819, 21.687], [9.276, 1.802, 19.423], [2.269, 5.392, 17.98], [3.6, 3.567, 23.435], [10.152, 1.811, 23.078], [1.115, 5.313, 21.678], [10.316, 3.641, 19.642], [8.855, 7.066, 23.452], [7.485, 3.566, 21.978], [0.797, 3.563, 23.496], [7.947, 1.786, 17.911], [3.647, 1.813, 21.478], [0.539, 10.322, 11.996], [3.601, 7.068, 23.429], [10.307, 0.039, 19.709], [9.103, 8.829, 19.375], [7.495, 5.393, 17.932], [10.149, 5.312, 23.078], [10.247, 6.982, 19.375], [8.854, 3.565, 23.452], [8.904, 8.823, 21.496], [1.126, 3.648, 18.098], [0.801, 0.063, 23.499], [2.468, 7.183, 19.851], [7.489, 0.067, 21.981], [10.463, 8.928, 17.792], [6.374, 1.816, 21.688], [7.484, 7.067, 21.979], [10.134, 4.947, 17.542], [4.459, 5.769, 15.475], [4.155, -0.148, 16.33], [7.284, 5.326, 15.652], [1.41, 9.612, 10.042], [2.819, 3.232, 13.57], [10.487, 5.065, 15.616], [5.788, 0.73, 16.09], [0.631, 7.256, 14.21], [6.513, 3.729, 16.161], [5.12, 9.094, 17.486], [0.314, 8.189, 11.278], [9.626, 8.096, 13.721], [7.748, 7.137, 19.769], [1.333, 3.719, 15.889], [0.729, 9.45, 11.195], [3.296, 5.355, 15.098], [5.393, 5.844, 14.484], [5.48, 2.399, 15.359], [4.752, 6.056, 16.635], [2.486, 8.73, 17.785], [9.309, 4.925, 12.989]]}, "run_times": ["melt and quench of 2 cells with the learned potential PET-MAD, 64 runs (165 atoms): 2,053 to 5,381 s each on 4 vCPUs (AMD EPYC, Intel Xeon).", "r²SCAN relaxation, 126 runs (165 atoms): 139 to 1,157 s each on 16 vCPUs (AMD EPYC, Intel Xeon).", "HSE06 single point, 4 runs (165 atoms): 400 to 751 s each on 16 vCPUs (AMD EPYC, Intel Xeon)."]}